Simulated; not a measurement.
{"formula": "SrRh(PO4)2", "space_group": "C2/m", "property": "magnetic ground state among collinear orders", "method": {"name": "r²SCAN", "program": "dft", "known_error": "On insulators without a U in our tests, it told rightly whether a magnet has a net moment or is an antiferromagnet in 124 of 135, missed measured ordered moments by 0.4 μB on average, and gave an order to 9 of 22 that really have none. Its competing phases and elements may have used one too. Put on one zero, their energies agreed within 0.13 meV per atom in nine of ten, but about one magnetic run in fifty ended in another state."}, "notes": ["The moments are spins alone, and a site's is that within a sphere whose radius is about 0.4 of its atom's shortest bond. That holds only a third to three quarters of a 4d or 5d ion's spin.", "A label such as O1 counts that element's sites, in the structure's order."], "caution": "Some of these results are doubtful; see the notes after them.", "structure": {"cell": {"a": 7.87, "b": 5.214, "c": 7.436, "beta": 94.79}, "sites": [["Sr", "2a", 0, 0, 0], ["Rh", "2c", 0, 0, 0.5], ["P", "4i", 0.3722, 0, 0.712], ["O", "4i", 0.2444, 0, 0.5418], ["O", "4i", 0.3039, 0, 0.8953], ["O", "8j", 0.0162, 0.2555, 0.3007]], "relaxed_in": "r²SCAN", "starting_structure": "a calculated one from the Alexandria database"}, "values": {"magnetic_order": "antiferromagnetic", "kind_of_order_is_decided_in_this_method": true, "net_moment_μB_per_formula_unit": 0.0, "site_moments_μB": {"Rh": [0.42, -0.42], "O1": [0.1, -0.1]}, "list_of_orders": [{"order": "parallel spins", "energy_meV_per_magnetic_atom": 0}, {"order": "spins opposed in none of the Rh–Rh pairs at 4.74 Å and all at 7.42 Å", "energy_meV_per_magnetic_atom": 0.4}, {"order": "spins opposed in half of the Rh–Rh pairs at 4.74 Å and all at 7.42 Å", "energy_meV_per_magnetic_atom": 6.2}, {"order": "spins opposed in half of the Rh–Rh pairs at 4.74 Å and none at 7.42 Å", "energy_meV_per_magnetic_atom": 6.5}, {"order": "spins opposed in all of the Rh–Rh pairs at 4.74 Å and none at 7.42 Å", "energy_meV_per_magnetic_atom": 7.8}, {"order": "the ground state's order (spins opposed in all of the Rh–Rh pairs at 4.74 Å and all at 7.42 Å)", "energy_meV_per_magnetic_atom": 8.0}]}, "ground_state": {"method": "r²SCAN", "program": "dft", "energy_above_hull_meV_per_atom": 28}, "notes_on_the_results": {"notes": ["By their coarse meshes of k-points, the list's energies can be several meV off.", "Spins are opposed in all of the Rh–Rh pairs at 4.72 Å and in none at 5.21 Å.", "This is the lowest state found from seven collinear starts. The list's distances and energies, per Rh, are from rougher runs with fewer k-points, on the structure relaxed from parallel spins. With the two compared states relaxed and with the full k-points, this state lies 4.4 meV per Rh below parallel spins. The list leaves out the state without moments, which lies at +69.", "Without a U, the gap in r²SCAN of a compound with moments on an open d shell can be several times too narrow.", "The ground state leaves out spin–orbit coupling, which is strong on Rh, and can change or remove the moments, and with them the order and any gap."]}}